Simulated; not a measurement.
{"formula": "LaCuF5", "space_group": "C2/c", "property": "refractive index and optical absorption", "method": {"name": "r²SCAN by independent particles, moved to HSE06's gap, without excitons, local fields, phonons or spin–orbit coupling", "program": "dft", "known_error": "We have no test on magnets, and in our tests on 54 other crystals with direct gaps over 1.2 eV, it missed the refractive index measured below the gap by 3% on average."}, "notes": ["The onsets share the error of HSE06's gap. In our tests on 44 magnetic insulators of 3d metals, HSE06 missed the measured gap, mostly an edge of absorption, by 0.7 eV on average, and was usually too wide.", "Coordinates of k are in the reciprocal axes of the conventional cell.", "The remaining notes are on the crystal's structure and ground state.", "r²SCAN can choose the wrong magnetic order, or give one to a crystal that really has none."], "caution": "Some of these results are doubtful; see the notes after them.", "values": {"refractive_index_at_long_wavelengths": 1.47, "electronic_permittivity": 2.16, "refractive_index_at_589_nm": 1.48, "refractive_index_at_589_nm_by_polarisation": {"along b": 1.45, "perpendicular to the bc plane": 1.49, "along c": 1.5}, "birefringence_at_long_wavelengths": 0.044, "birefringence_at_589_nm": 0.049, "abbe_number": 70, "onset_of_direct_absorption_at_1_per_μm_eV": 4.87, "onset_above_band_gap_eV": 0.03, "onset_of_direct_absorption_at_10_per_μm_eV": 5.63, "direct_absorption_at_589_nm_per_μm": 0, "efficiency_of_an_ideal_solar_cell_0.5_μm_thick_by_direct_absorption_percent": 0.0}, "structure": {"cell": {"a": 9.134, "b": 7.031, "c": 7.74, "beta": 114.53}, "sites": [["La", "4e", 0, 0.4384, 0.25], ["Cu", "4a", 0, 0, 0], ["F", "4e", 0, 0.0898, 0.25], ["F", "8f", 0.0185, 0.3141, 0.9684], ["F", "8f", 0.2219, 0.0335, 0.6158]], "relaxed_in": "r²SCAN", "starting_structure": "a calculated one from the Alexandria database"}, "ground_state": {"method": "r²SCAN", "program": "dft", "energy_above_hull_meV_per_atom": 106, "magnetic_order": "antiferromagnetic"}, "notes_on_the_results": {"notes": ["Every transition is moved up by 3.35 eV, which makes the least direct gap 4.87 eV, as in HSE06. The band gap in HSE06 is 4.85 eV, and without phonons nothing is absorbed between the two.", "The transition across r²SCAN's least direct gap, at the zone-boundary point k = (0.5, 0.5, 0), is forbidden or nearly so: its Kane energy 2|p|²/m is under 0.01 eV. No transition at that point up to 3.0 eV higher has a mean Kane energy of 1 eV.", "The polarisations' onsets lie close together: their spread, from where one reaches 1 per μm to where all do, is 0.02 eV.", "Up to 12 eV, the mean ε₂, smoothed by 0.1 eV, has 5 peaks, of which the lowest in energy and the most prominent are 0.48 at 5.7 eV, 0.73 at 6.2 eV, 1.2 at 9.0 eV and 1.3 at 11.4 eV.", "The shift exceeds the gap that it corrects, so the strength of the absorption near the edge is uncertain. Where that absorption is strong, the index is uncertain too, even at long wavelengths. In a magnet one shift for all transitions is crude, and those within an ion's own shell, which colour many such crystals, are missing. r²SCAN misplaces the f levels of La, so the transitions from or to them are unreliable.", "The remaining notes are on the crystal's structure and ground state.", "Without a U, the gap in r²SCAN of a compound with moments on an open d shell can be several times too narrow."]}, "run_times": {"this_property": ["HSE06 single point with band energies (14 atoms, 45 k-points, bands at 6 k-points, spin-polarised): 50 s on 16 vCPUs (AMD EPYC).", "r²SCAN single point with independent-particle optics (14 atoms, 192 k-points, 136 bands, k·p interpolation between the k-points, spin-polarised): 73 s on 16 vCPUs (AMD EPYC).", "r²SCAN single point with independent-particle optics (14 atoms, 192 k-points, 1 k-point for the optics, 46 empty bands, spin-polarised): 53 s on 16 vCPUs (AMD EPYC).", "Together these used 47 vCPU-minutes."]}}